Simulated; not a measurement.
{"material": "amorphous SiO₂/largely crystalline HfO₂ with an oxide layer of 50% La and 50% Mg", "family": "dipole layers between amorphous silica and largely crystalline hafnia", "design": {"dopant": "La", "codopant": "Mg", "share": 50}, "added_cations_1e14_per_cm2": {"La": 3.63, "Mg": 3.63}, "method": "Learned potentials made this structure. NEP89 quenched the two films, and PET-MAD relaxed them, and then, with every mass set to 25 u, melted the middle of the stack at 5000 K, held it at 3200 K for 4.5 ps, cooled it to 1400 K in 9 ps and then to 100 K, and relaxed it. r²SCAN at 500 eV (PAW, Γ point, dipole correction) then relaxed it for up to 12 steps, towards 0.12 eV/Å. Atoms tagged 0 stayed where the potentials put them, and those tagged 2 moved as one body. The undoped stacks' and crystalline oxides' values were calculated beforehand in the DFT code, with the same PAW files. A threshold shift is the vacuum step of a blank, which is the same stack with a layer of HfO₂, less this stack's.", "check_against_measurements": "This method missed its check: for six elements, differences between mean shifts were 0.32 V off, where 0.25 was allowed and predicting no change gives 0.44. That supports a large change's direction, and not its size. The other quantities are unchecked.", "limits": "There is no silicon channel, gate metal or fixed charge, and the layer was put at the interface by hand. The potentials have no explicit long-range electrostatics. PET-MAD's energies favour large dipoles more than r²SCAN's do, so it probably exaggerates differences between layers. The slab's free faces can set its gap. The melt's height is fixed by an assumed volume for each oxide, which the added thickness mostly repeats.", "note": "This is one small glass. Its step scatters from glass to glass by 0.6 to 1.2 V, depending on the layer, so only the mean of many is a prediction. A state's shares are as the DFT code divides it among the atoms, and another division would give other shares.", "zero_of_the_shifts": "The blank only adds HfO₂ to HfO₂, which should shift nothing, yet its vacuum step lies 0.26 ± 0.05 V from that of the stack with no layer, for an unknown cause. So the zero of these shifts is unsure by about that much, and those from the blank were mostly more negative than the measured ones.", "threshold_shift_of_all_cells_V": {"mean": -0.512, "standard_error": 0.077, "cells": 128, "mean_from_the_stack_with_no_layer": -0.247}, "r2SCAN": {"vacuum_step_hafnia_less_silica_eV": -1.454, "slab_gap_eV": 4.133, "highest_filled_state_shares": {"Si": 0.05, "O": 0.94, "Hf": 0.0, "La": 0.0, "Mg": 0.01}, "lowest_empty_state_shares": {"Si": 0.0, "O": 0.4, "Hf": 0.6, "La": 0.0, "Mg": 0.0}, "threshold_shift_V": -0.412, "largest_force_left_eV_per_angstrom": 0.098, "dopants": {"La": {"effective_coordination_number": 4.48, "oxygen_bond_angstrom": 2.356, "share_of_its_oxygens_on_Si": 0.94, "share_of_its_oxygens_on_Hf": 0.24}, "Mg": {"effective_coordination_number": 4.87, "oxygen_bond_angstrom": 2.08, "share_of_its_oxygens_on_Si": 0.53, "share_of_its_oxygens_on_Hf": 0.58}}, "Si_O_Si_bridges": 34, "oxygens_on_one_Si": 28, "O_O_bonds": 0}, "structure_from_the_learned_potentials": {"cell_angstrom": [10.5, 10.5, 29.0], "elements": "Si O O O O Si O Si O O O O O O O O Si O O O O Si Si O Si Si Si Si O O O O O O O O O Si O O O Si Si O O O Si O Si Si Si Si O O Si O O O O O O O Si Si O O Si Si O Si O O O O O O O Hf O O O O O O Hf Hf Hf Hf Hf Hf Hf O O Hf Hf Hf Hf Hf Hf Hf Hf Hf Hf O O O O O Hf O O O Hf O O Hf O O O O O O O O O O O O O Hf O O Hf O O O O O Hf O O O O O O La O O O O O O La Mg La O Mg Mg O Mg La O", "tags": "000001100110010111111111100010001000000110111110011101001001010011111110221112121112121112222121111112212212211121221112221222122211222211122112111111111111111111", "positions_angstrom": [[9.438, 1.567, 7.468], [3.667, 6.087, 7.628], [10.252, 8.343, 5.848], [7.912, 2.169, 7.621], [0.241, 3.894, 8.749], [4.353, 10.446, 12.801], [7.296, 3.531, 17.736], [0.986, 3.529, 7.376], [6.335, 0.138, 7.383], [7.405, 1.578, 14.558], [5.9, 1.751, 9.28], [3.45, 8.221, 9.151], [4.907, 9.695, 5.491], [1.406, 2.249, 10.738], [9.073, 8.654, 8.347], [5.833, 5.92, 19.482], [2.61, 5.225, 13.706], [5.936, 0.925, 16.626], [8.593, 4.068, 10.29], [0.943, 8.491, 12.913], [5.071, 0.688, 11.56], [8.108, 7.816, 12.424], [0.765, 0.932, 16.353], [4.147, 8.869, 12.624], [9.921, 4.864, 9.82], [6.342, 1.71, 7.738], [2.511, 9.424, 8.561], [1.383, 8.343, 6.051], [3.023, 0.726, 13.34], [2.467, 2.821, 7.498], [5.47, 8.047, 7.431], [5.261, 2.635, 6.922], [2.402, 1.157, 16.455], [9.355, 0.16, 6.688], [1.267, 4.969, 6.702], [10.402, 2.577, 6.612], [9.43, 6.233, 9.088], [3.481, 10.419, 5.903], [10.253, 1.352, 8.862], [1.817, 10.336, 9.661], [6.695, 7.696, 13.141], [2.72, 5.62, 6.381], [7.668, 4.615, 16.557], [5.246, 6.44, 9.611], [8.824, 3.649, 12.929], [8.905, 9.272, 12.605], [7.78, 3.837, 11.681], [7.583, 8.795, 6.102], [6.082, 9.27, 6.567], [5.926, 1.264, 15.067], [10.437, 9.178, 11.925], [9.139, 7.712, 9.661], [2.229, 6.995, 5.617], [10.488, 0.26, 11.423], [9.071, 9.065, 6.758], [2.196, 9.582, 5.332], [5.314, 0.002, 14.192], [1.453, 8.596, 7.657], [3.56, 4.339, 5.715], [7.897, 7.728, 10.738], [3.37, 10.364, 7.543], [10.385, 8.252, 10.566], [4.518, 7.212, 8.44], [3.714, 2.834, 6.401], [0.345, 10.045, 15.574], [2.571, 3.948, 15.782], [0.466, 8.514, 16.144], [5.622, 2.049, 10.843], [0.434, 5.225, 10.997], [0.74, 0.968, 10.118], [4.823, 2.495, 14.905], [3.457, 1.497, 5.472], [0.48, 9.828, 21.641], [3.984, 2.054, 21.849], [9.317, 6.007, 19.599], [3.87, 8.578, 18.002], [5.677, 8.782, 19.929], [7.483, 0.582, 23.23], [4.29, 0.996, 18.841], [7.479, 9.828, 21.643], [0.385, 2.147, 15.304], [5.834, 3.407, 20.002], [0.907, 3.412, 17.883], [5.731, 6.989, 23.661], [7.604, 4.678, 19.547], [3.982, 0.581, 23.228], [2.538, 2.039, 18.469], [0.624, 9.933, 19.512], [9.185, 7.327, 18.047], [2.231, 8.42, 22.126], [9.232, 3.173, 22.145], [9.23, 4.547, 23.615], [2.233, 1.732, 23.665], [5.576, 7.459, 18.068], [5.732, 8.419, 22.125], [0.494, 4.643, 19.482], [2.892, 2.261, 14.624], [5.86, 2.024, 18.285], [7.423, 9.702, 19.594], [4.083, 4.772, 19.478], [2.308, 7.276, 18.179], [7.481, 5.839, 23.24], [3.981, 5.839, 23.239], [3.943, 6.018, 17.706], [9.231, 6.988, 23.661], [5.73, 9.793, 23.592], [0.492, 8.596, 17.879], [2.229, 4.547, 23.614], [5.732, 3.171, 22.146], [9.102, 4.462, 15.814], [9.072, 6.63, 12.942], [7.343, 1.019, 19.113], [0.481, 5.838, 23.238], [2.669, 5.985, 12.248], [3.979, 4.579, 21.66], [0.482, 0.582, 23.229], [2.064, 0.683, 19.836], [0.324, 0.787, 17.905], [6.784, 4.991, 12.175], [0.48, 4.58, 21.659], [5.731, 4.547, 23.614], [7.482, 4.581, 21.659], [2.076, 8.55, 19.898], [0.482, 2.057, 21.85], [9.234, 9.792, 23.594], [2.23, 6.988, 23.659], [4.172, 3.403, 17.952], [3.982, 7.302, 21.844], [0.48, 7.302, 21.842], [9.232, 8.418, 22.126], [5.68, 7.493, 16.154], [9.256, 3.508, 19.996], [2.233, 3.171, 22.145], [9.232, 1.731, 23.667], [7.481, 7.302, 21.843], [7.483, 2.057, 21.851], [1.103, 5.51, 14.322], [7.754, 5.889, 17.613], [0.641, 4.477, 16.129], [5.734, 1.731, 23.668], [2.232, 9.794, 23.594], [2.257, 5.866, 19.634], [6.545, 4.793, 15.448], [3.977, 9.827, 21.641], [4.634, 3.282, 10.976], [9.222, 1.49, 13.448], [0.551, 5.917, 17.631], [9.292, 8.866, 19.877], [2.63, 3.647, 13.19], [3.903, 5.863, 14.468], [9.628, 7.652, 16.042], [2.33, 3.394, 20.005], [5.094, 6.689, 11.821], [7.875, 5.307, 13.875], [2.571, 4.099, 10.662], [7.091, 2.347, 11.534], [3.819, 9.813, 19.66], [4.504, 4.736, 16.024], [1.928, 7.837, 16.037], [0.534, 6.524, 12.57], [4.08, 8.293, 14.999], [7.489, 8.43, 18.036]]}, "structure_after_r2SCAN": {"cell_angstrom": [10.5, 10.5, 29.0], "elements": "Si O O O O Si O Si O O O O O O O O Si O O O O Si Si O Si Si Si Si O O O O O O O O O Si O O O Si Si O O O Si O Si Si Si Si O O Si O O O O O O O Si Si O O Si Si O Si O O O O O O O Hf O O O O O O Hf Hf Hf Hf Hf Hf Hf O O Hf Hf Hf Hf Hf Hf Hf Hf Hf Hf O O O O O Hf O O O Hf O O Hf O O O O O O O O O O O O O Hf O O Hf O O O O O Hf O O O O O O La O O O O O O La Mg La O Mg Mg O Mg La O", "tags": "000001100110010111111111100010001000000110111110011101001001010011111110221112121112121112222121111112212212211121221112221222122211222211122112111111111111111111", "positions_angstrom": [[9.438, 1.567, 7.468], [3.667, 6.087, 7.628], [10.252, 8.343, 5.848], [7.912, 2.169, 7.621], [0.241, 3.894, 8.749], [4.624, 10.441, 12.796], [8.202, 3.519, 17.711], [0.986, 3.529, 7.376], [6.335, 0.138, 7.383], [7.95, 1.51, 14.316], [5.912, 1.777, 9.268], [3.45, 8.221, 9.151], [4.907, 9.695, 5.491], [1.431, 2.302, 10.733], [9.073, 8.654, 8.347], [6.756, 5.926, 19.432], [3.094, 5.266, 13.638], [6.57, 1.085, 16.451], [8.705, 4.076, 10.288], [1.203, 8.516, 12.736], [5.196, 0.699, 11.5], [8.351, 7.808, 12.495], [1.498, 0.911, 16.372], [4.496, 8.857, 12.66], [10.008, 4.901, 9.826], [6.342, 1.71, 7.738], [2.511, 9.424, 8.561], [1.383, 8.343, 6.051], [3.328, 0.733, 13.376], [2.467, 2.821, 7.498], [5.47, 8.047, 7.431], [5.261, 2.635, 6.922], [3.127, 1.206, 16.486], [9.355, 0.16, 6.688], [1.267, 4.969, 6.702], [10.402, 2.577, 6.612], [9.43, 6.233, 9.088], [3.481, 10.419, 5.903], [10.253, 1.352, 8.862], [1.862, 10.386, 9.643], [6.954, 7.691, 13.25], [2.72, 5.62, 6.381], [8.462, 4.607, 16.52], [5.28, 6.405, 9.564], [9.121, 3.602, 12.834], [9.136, 9.247, 12.63], [7.96, 3.779, 11.688], [7.583, 8.795, 6.102], [6.082, 9.27, 6.567], [6.47, 1.346, 14.872], [10.601, 9.18, 11.846], [9.19, 7.718, 9.657], [2.229, 6.995, 5.617], [10.586, 0.284, 11.4], [9.071, 9.065, 6.758], [2.196, 9.582, 5.332], [5.715, 0.08, 14.104], [1.453, 8.596, 7.657], [3.56, 4.339, 5.715], [8.013, 7.703, 10.822], [3.37, 10.364, 7.543], [10.469, 8.302, 10.472], [4.518, 7.212, 8.44], [3.714, 2.834, 6.401], [1.241, 10.026, 15.524], [3.259, 3.997, 15.771], [1.377, 8.5, 16.077], [5.724, 2.086, 10.831], [0.585, 5.294, 10.949], [0.786, 1.017, 10.086], [5.394, 2.59, 14.692], [3.457, 1.497, 5.472], [1.417, 9.867, 21.57], [4.922, 2.093, 21.778], [10.209, 6.019, 19.571], [4.826, 8.59, 17.901], [6.605, 8.806, 19.868], [8.42, 0.621, 23.159], [5.198, 1.043, 18.833], [8.416, 9.867, 21.572], [1.108, 2.144, 15.332], [6.738, 3.413, 19.929], [1.724, 3.383, 17.89], [6.668, 7.028, 23.59], [8.524, 4.676, 19.486], [4.92, 0.619, 23.158], [3.479, 2.116, 18.391], [1.513, 9.941, 19.428], [10.106, 7.326, 17.999], [3.168, 8.458, 22.055], [10.169, 3.211, 22.074], [10.167, 4.585, 23.544], [3.17, 1.771, 23.594], [6.521, 7.451, 18.015], [6.669, 8.458, 22.054], [1.404, 4.669, 19.433], [3.432, 2.312, 14.572], [6.742, 2.037, 18.179], [8.348, 9.712, 19.522], [5.003, 4.802, 19.4], [3.25, 7.318, 18.098], [8.418, 5.877, 23.169], [4.918, 5.878, 23.168], [4.86, 6.035, 17.63], [10.168, 7.027, 23.59], [6.667, 9.832, 23.522], [1.429, 8.576, 17.818], [3.166, 4.585, 23.543], [6.67, 3.21, 22.075], [9.829, 4.397, 15.688], [9.368, 6.639, 12.958], [8.222, 0.985, 18.932], [1.418, 5.877, 23.168], [2.989, 5.982, 12.163], [4.917, 4.618, 21.589], [1.42, 0.621, 23.158], [2.923, 0.728, 19.675], [0.921, 0.69, 17.858], [7.051, 4.969, 12.267], [1.418, 4.619, 21.588], [6.668, 4.586, 23.543], [8.419, 4.62, 21.588], [3.028, 8.591, 19.82], [1.419, 2.096, 21.779], [10.172, 9.83, 23.523], [3.167, 7.027, 23.588], [5.068, 3.441, 17.849], [4.919, 7.341, 21.773], [1.418, 7.341, 21.771], [10.169, 8.456, 22.055], [6.711, 7.445, 16.124], [10.173, 3.515, 19.949], [3.171, 3.21, 22.074], [10.17, 1.77, 23.596], [8.418, 7.34, 21.772], [8.421, 2.095, 21.78], [1.654, 5.59, 14.368], [8.671, 5.876, 17.556], [1.347, 4.48, 16.135], [6.672, 1.77, 23.597], [3.17, 9.832, 23.523], [3.176, 5.899, 19.547], [7.239, 4.732, 15.506], [4.914, 9.866, 21.57], [4.754, 3.339, 10.984], [9.91, 1.615, 13.475], [1.384, 5.905, 17.607], [10.214, 8.858, 19.829], [2.971, 3.67, 13.185], [4.499, 5.82, 14.271], [10.533, 7.646, 16.003], [3.276, 3.441, 19.944], [5.409, 6.66, 11.762], [8.304, 5.231, 13.836], [2.705, 4.126, 10.578], [7.187, 2.366, 11.502], [4.739, 9.833, 19.576], [5.206, 4.681, 15.886], [2.848, 7.835, 15.973], [0.867, 6.549, 12.573], [5.106, 8.244, 14.958], [8.415, 8.431, 17.989]]}, "run_times": ["melt and quench of 2 cells with the learned potential PET-MAD, 64 runs (162 atoms): 2,331 to 4,431 s each on 4 vCPUs (AMD EPYC, Intel Xeon).", "r²SCAN relaxation, 128 runs (162 atoms): 132 to 919 s each on 16 vCPUs (AMD EPYC, Intel Xeon).", "HSE06 single point, 4 runs (162 atoms): 407 to 680 s each on 16 vCPUs (AMD EPYC, Intel Xeon)."]}